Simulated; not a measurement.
{"formula": "Cs2CoCl4", "space_group": "Pnma", "property": "effective masses", "method": {"name": "r²SCAN+U+rVV10 without spin–orbit coupling or phonons, as the bare bands' conductivity masses, averaged over each edge's carriers at 300 K", "program": "The DFT code and BoltzTraP2 26.3.1"}, "notes": ["A carrier's mass is the harmonic mean over directions.", "The distance to the next band is the least at one k-point, among the states within 0.1 eV of the edge.", "The moments are held in their order, which a real crystal may have lost at 300 K. Another order, even of nearly the same energy, can halve or double a heavy mass.", "Values are capped at 50 mₑ. A heavier mass is only rough, and the interpolation's noise can make it far too light.", "These masses can depend strongly on the U, and with the same U two codes differed by a quarter in one of our tests. Real carriers in such a crystal may hop as small polarons, which are left out.", "Coordinates of k are in the reciprocal axes of the conventional cell.", "The remaining notes are on the crystal's structure and ground state.", "In our tests on five chlorides and bromides, the gap in r²SCAN with a U was up to 1.5 eV too narrow.", "r²SCAN+U+rVV10 can choose the wrong magnetic order, or give one to a crystal that really has none."], "caution": "Some of these results are doubtful; see the notes after them.", "structure": {"cell": {"a": 9.742, "b": 7.272, "c": 12.7}, "sites": [["Cs", "4c", 0.0237, 0.25, 0.17], ["Cs", "4c", 0.3599, 0.25, 0.8982], ["Co", "4c", 0.2631, 0.25, 0.5784], ["Cl", "4c", 0.1873, 0.25, 0.4096], ["Cl", "4c", 0.4945, 0.25, 0.6044], ["Cl", "8d", 0.1717, -0.0035, 0.6535]], "relaxed_in": "r²SCAN+U+rVV10 (U = 2.3 eV on Co)", "starting_structure": "a calculated one from the Materials Project"}, "values": {"electron_mass_mₑ": 28, "electron_masses_by_direction_mₑ": {"along b": 18, "along a": 20, "along c": "over 50"}, "electron_density_of_states_mass_mₑ": 15, "effective_density_of_conduction_states_at_300_K_per_cm3": 1.5e+21, "conduction_bottom_at": "Γ", "distance_to_the_next_conduction_band_of_its_spin_eV": 0.0, "hole_mass_mₑ": 13, "hole_masses_by_direction_mₑ": {"along b": 8.0, "along a": 10, "along c": "over 50"}, "hole_density_of_states_mass_mₑ": 8.2, "effective_density_of_valence_states_at_300_K_per_cm3": 5.9e+20, "valence_top_at": "zone-boundary point k = (0, 0.5, 0)", "distance_to_the_next_valence_band_of_its_spin_eV": 0.0}, "ground_state": {"method": "r²SCAN+U+rVV10", "program": "dft", "energy_above_hull_meV_per_atom": 0, "magnetic_order": "antiferromagnetic", "kind_of_order_is_decided_in_this_method": false}, "notes_on_the_results": {"notes": ["Electrons, whose edge lies at Γ: 17.9 mₑ along b, 20.5 along a and 530 along c, with a harmonic mean of 28.2. Their density-of-states mass, with all bands and valleys, is 15.3 mₑ. At the edge's own wavevector, the next band of its spin lies 0.02 eV higher. Among the states within 0.1 eV of the edge, that vertical distance falls to zero.", "Holes, whose edge lies at the zone-boundary point k = (0, 0.5, 0): 8.01 mₑ along b, 10.4 along a and 99 along c, with a harmonic mean of 13.0. Their density-of-states mass, with all bands and valleys, is 8.19 mₑ. At the edge's own wavevector, the next band of its spin lies 0.10 eV lower. Among the states within 0.1 eV of the edge, that vertical distance falls to zero.", "A check of the slopes at some points suggests that the interpolation makes the electrons about 8% too heavy.", "A check of the slopes at some points suggests that the interpolation makes the holes about 12% too heavy.", "The remaining notes are on the crystal's structure and ground state.", "The magnetic order is undecided, since the lowest states are too close to rank with confidence.", "The gap depends on the order: in r²SCAN+U+rVV10 and on the same k-points, another state, with a net moment of 1.5 μB per formula unit, has a gap that is 0.06 eV narrower."], "on_the_method": {"known_error": "We have no test on magnets or on bands as narrow as its electrons' and holes', whose masses depend strongly on the functional and the U, and whose real carriers often hop as small polarons."}}, "run_times": {"this_property": ["r²SCAN+U+rVV10 single point with band energies, 7 runs (28 atoms, 48 k-points, spin-polarised): from 2.0 min (bands at 20 k-points) to 12 min (bands at 122 k-points) on 16 vCPUs, summing to 45 min.", "BoltzTraP2, band interpolation and Boltzmann transport (28 atoms, 28 bands, 111 irreducible k-points): 5 s on 4 vCPUs (AMD EPYC).", "Together these used 12 vCPU-hours."]}}